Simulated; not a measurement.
{"formula": "Rb3Nb2AsSe11", "space_group": "Cc", "property": "relaxed structure and ground state", "method": {"name": "rVV10", "program": "VASP 6.6.1", "in_general": "The crystal is relaxed with density functional theory in VASP, a plane-wave PAW code, using rVV10, a nonlocal van der Waals functional, with spin. DFT starts from a learned potential's guess (PET-MAD or PET-OMat) where that lies near the starting structure, and from the starting structure too where the guess goes far. A few collinear magnetic orders are tried wherever a moment survives, and the relaxation keeps the starting symmetry unless such an order lowers it. All this is at 0 K, for perfectly ordered crystals, without zero-point energy, spin–orbit coupling or a Hubbard U. VASP gives the energies, forces and stresses, and our own optimiser moves the atoms and the cell, with the stress corrected for the finite cutoff."}, "structure": {"cell": {"a": 15.275, "b": 13.332, "c": 10.097, "beta": 100.04}, "sites": [["Rb", "4a", 0, 0.0689, 0], ["Rb", "4a", 0.1115, 0.4203, 0.7561], ["Rb", "4a", 0.2468, 0.077, 0.6683], ["Nb", "4a", 0.1999, 0.2274, 0.2726], ["Nb", "4a", 0.3825, 0.2968, 0.0843], ["As", "4a", 0.4651, 0.1584, 0.8146], ["Se", "4a", 0.0347, 0.1683, 0.671], ["Se", "4a", 0.0871, 0.3114, 0.0768], ["Se", "4a", 0.1189, 0.3448, 0.4319], ["Se", "4a", 0.1282, 0.0789, 0.3318], ["Se", "4a", 0.2036, 0.2044, 0.0104], ["Se", "4a", 0.2958, 0.4658, 0.0235], ["Se", "4a", 0.3057, 0.4064, 0.2507], ["Se", "4a", 0.3314, 0.2503, 0.4821], ["Se", "4a", 0.369, 0.159, 0.2903], ["Se", "4a", 0.3948, 0.3228, 0.8241], ["Se", "4a", 0.3914, 0.0991, 0.0056]], "relaxed_in": "rVV10", "starting_structure": "a measured one from the Crystallography Open Database", "before_relaxation": {"space_group": "Cc", "cell": {"a": 15.111, "b": 13.242, "c": 10.041, "beta": 99.77}, "sites": [["Rb", "4a", 0, 0.0679, 0], ["Rb", "4a", 0.1149, 0.4234, 0.7541], ["Rb", "4a", 0.2502, 0.0785, 0.6734], ["Nb", "4a", 0.2013, 0.2259, 0.2726], ["Nb", "4a", 0.3851, 0.2929, 0.0881], ["As", "4a", 0.4683, 0.157, 0.822], ["Se", "4a", 0.0344, 0.1689, 0.6731], ["Se", "4a", 0.0906, 0.3072, 0.0764], ["Se", "4a", 0.1208, 0.3407, 0.4305], ["Se", "4a", 0.131, 0.0796, 0.3308], ["Se", "4a", 0.2054, 0.2043, 0.0143], ["Se", "4a", 0.2986, 0.4602, 0.025], ["Se", "4a", 0.3064, 0.4039, 0.2467], ["Se", "4a", 0.3319, 0.2492, 0.4788], ["Se", "4a", 0.3697, 0.1599, 0.2932], ["Se", "4a", 0.3976, 0.3171, 0.8299], ["Se", "4a", 0.4001, 0.0993, 0.0108]]}}, "values": {"volume_Å3_per_atom": 29.77, "density_g_per_cm3": 4.55, "formation_energy_eV_per_atom": -0.721, "band_gap_eV": 1.05, "least_direct_gap_eV": 1.12, "magnetic_order": "none"}, "measured": ["Measured at an unlisted temperature: a = 15.111 Å, b = 13.242 Å, c = 10.041 Å and β = 99.77° (Do and Kanatzidis, Journal of Alloys and Compounds 381, 41, 2004; COD 1536471). The relaxed volume is 2.3% larger. In the measured cell, the relaxed fractional coordinates put every atom within 0.10 Å of its measured place. One Se atom's nearest Se in the measured crystal lies at 2.37 Å, and in the relaxed one those two lie 2.46 Å apart. Either the calculation or the measurement may be at fault, since published coordinates are often much less sure than the cell."], "notes_on_the_results": {"notes": ["Relaxed Rb₃Nb₂AsSe₁₁: space group Cc, 34 atoms in the primitive cell, 29.77 Å³ per atom, 4.55 g/cm³", "Neighbours: Rb1 has 11 Se at 3.43 to 4.15 Å [1 more Se at 4.49 Å]. Rb2 and Rb3 have 10 Se at 3.37 to 4.13 Å and 1 As at 3.57 to 3.99 Å [more Se from 4.25 Å]. Nb1 has 7 Se at 2.39 to 2.91 Å [distorted NbSe₇ pentagonal bipyramid]. Nb2 has 7 Se at 2.38 to 2.97 Å [distorted NbSe₇ pentagonal bipyramid]. As has 3 Se (1 at 2.44, 1 at 2.45 and 1 at 2.52 Å) and 2 Rb at 3.57 and 3.99 Å. Se1 and Se4 have 1 Nb at 2.38 to 2.39 Å and 4 Rb at 3.37 to 3.70 Å. Se2 has 1 Se at 2.46 Å, 1 Nb at 2.63 Å (Se–Se–Nb 63°) and 3 Rb (1 at 3.53, 1 at 3.63 and 1 at 4.00 Å). Se3 has 1 As at 2.44 Å, 1 Nb at 2.69 Å (As–Se–Nb 102°) and 2 Rb at 3.45 and 3.59 Å. Se5 has 1 Se at 2.46 Å, 2 Nb at 2.68 and 2.97 Å and 4 Rb at 3.58 to 4.08 Å. Se6 and Se8 have 1 Se at 2.41 to 2.44 Å, 1 Nb at 2.63 to 2.67 Å (Se–Se–Nb 63 to 64°) and 2 Rb at 3.38 to 3.60 Å. Se7 and Se9 have 1 Se at 2.41 to 2.44 Å, 2 Nb at 2.65 to 2.91 Å and 2 Rb at 3.56 to 3.92 Å. Se10 and Se11 have 1 As at 2.45 to 2.52 Å, 1 Nb at 2.69 to 2.76 Å (As–Se–Nb 88 to 92°) and 3 Rb at 3.73 to 4.15 Å. The shortest Nb–Nb distance is 3.75 Å.", "Formation energy: −0.721 eV per atom, from bcc Rb (space group Im-3m), bcc Nb (space group Im-3m), grey As (space group R-3m) and trigonal Se (space group P3_121).", "Magnetism: no moments survive from a start with parallel spins.", "Band gap (rVV10): 1.05 eV, indirect, from Γ to a point near k = (0.87, 0.06, −0.53). The least direct gap is 1.12 eV, at a point near k = (0.67, 0, 0.42). Here k is in the reciprocal axes of the conventional cell."]}, "run_times": {"this_calculation": ["The learned potential PET-MAD, first guess at the structure, which DFT may not use (34 atoms): 11 s on 4 vCPUs (AMD EPYC).", "VASP, rVV10 single point, 2 runs (34 atoms): 5.0 min (9 k-points, spin-polarised, light settings) and 9.9 min (24 k-points) on 32 vCPUs (AMD EPYC).", "The learned potential PET-OMat, finite-difference Hessian to precondition DFT's relaxation (34 atoms): 13 s on 4 vCPUs (Intel Xeon).", "VASP, rVV10 relaxation (34 atoms, 9 k-points, 6 steps): 40 min on 32 vCPUs (Intel Xeon).", "VASP, rVV10 single point with band energies (34 atoms, 12 k-points, bands at 147 k-points): 37 min on 32 vCPUs (Intel Xeon).", "Together these used 49 vCPU-hours."]}}